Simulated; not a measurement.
{"formula": "K2ICl", "space_group": "R-3m", "property": "band gap", "method": {"name": "HSE06, without phonons or spin–orbit coupling, but for the values that name the coupling", "program": "dft"}, "notes": ["The change that spin–orbit coupling makes to the gap is from HSE06 made self-consistent with it."], "structure": {"cell": {"a": 4.67, "c": 23.009}, "sites": [["K", "6c", 0, 0, 0.2398], ["I", "3a", 0, 0, 0], ["Cl", "3b", 0, 0, 0.5]], "relaxed_in": "r²SCAN+rVV10", "starting_structure": "a calculated one from the Alexandria database"}, "values": {"band_gap_eV": 4.9, "gap_type": "direct", "valence_top_at": "Γ", "conduction_bottom_at": "Γ", "least_direct_gap_eV": 4.9, "band_gap_with_spin_orbit_eV": 4.56, "least_direct_gap_with_spin_orbit_eV": 4.56}, "ground_state": {"method": "r²SCAN+rVV10", "program": "dft", "energy_above_hull_meV_per_atom": 18, "band_gap_eV": 4.36, "band_gap_with_spin_orbit_eV": 4.04, "magnetic_order": "none"}, "notes_on_the_results": {"on_the_method": {"known_error": "In our tests on ten ionic halides to which it gave 4 to 6 eV, HSE06 was 1.1 to 2.6 eV narrower than the measured band gap."}}, "run_times": {"this_property": ["HSE06 single point, 2 runs (4 atoms): 5 s (36 k-points) and 8 s (32 k-points) on 16 vCPUs (Intel Xeon).", "HSE06+SOC single point (4 atoms, 36 k-points): 27 s on 16 vCPUs (Intel Xeon).", "Together these used 11 vCPU-minutes."]}}